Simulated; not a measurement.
{"formula": "CaPt3O4", "space_group": "Pm-3n", "property": "band gap", "method": {"name": "HSE06, without phonons or spin–orbit coupling, but for the values that name the coupling", "program": "dft", "known_error": "In our tests HSE06 closed several narrow gaps, of up to 0.3 eV, and an optical one of 0.75 eV. A zero can also be false where the real crystal has a lower symmetry."}, "notes": ["The calculation keeps the crystal's symmetry, so it could miss a gap that needs orbitals or charges to order, or atoms to pair."], "caution": "The crystal's structure or ground state is in some doubt; see the notes after the results.", "structure": {"cell": {"a": 5.803}, "sites": [["Ca", "2a", 0, 0, 0], ["Pt", "6c", 0.25, 0, 0.5], ["O", "8e", 0.25, 0.25, 0.25]], "relaxed_in": "r²SCAN", "starting_structure": "a calculated one from the Materials Project"}, "values": {"band_gap_eV": 0.0, "band_gap_with_spin_orbit_eV": 0.0}, "ground_state": {"method": "r²SCAN", "program": "dft", "energy_above_hull_meV_per_atom": 27, "band_gap_eV": 0.0, "band_gap_with_spin_orbit_eV": 0.0, "magnetic_order": "none"}, "notes_on_the_results": {"notes": ["The bands touch, cross or nearly do, so any gap is under 0.05 eV.", "The band edges aren't followed once the gap has closed, so how far the bands overlap or have crossed is unknown.", "When HSE06 is made self-consistent with spin–orbit coupling, any gap is still under 0.05 eV.", "The remaining notes are on the crystal's structure and ground state.", "The ground state's bands, in r²SCAN, touch or overlap only slightly, and that functional can close a real gap."]}, "run_times": {"this_property": ["HSE06 single point with band energies (16 atoms, 5×5×5 k-mesh, bands at 5 k-points): 28 s on 16 vCPUs (AMD EPYC).", "HSE06 single point (16 atoms, 5×5×5 k-mesh): 18 s on 16 vCPUs (AMD EPYC).", "HSE06+SOC single point with band energies, 2 runs (16 atoms, 5×5×5 k-mesh): 92 s (bands at 1 k-point) and 2.4 min (bands at 3 k-points) on 32 vCPUs (AMD EPYC).", "Together these used 2.3 vCPU-hours."]}}